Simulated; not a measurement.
{"film": "amorphous SiO₂ of low density", "gas": "Ne", "method": "Plane-wave PAW DFT in VASP 6.6.1, at Γ, in fixed periodic cells with one neutral molecule or atom of the gas. The learned potential PET-MAD-S 1.6, with D3, proposed the sites and paths, and chose the optimiser's steps. Any structure here was then relaxed on r²SCAN+rVV10's own forces, with a cutoff of 400 eV and VASP's standard PAW datasets for most non-metals. Those settings also gave the vibrations, and leave multiple bonds such as N₂'s about 1% too long. Energies are single points at those structures, with more accurate datasets and a cutoff of 600 eV, in r²SCAN+rVV10, rev-vdW-DF2, PBE0-D3(BJ) and r²SCAN. The last lacks long-range dispersion, and any of them may prefer another site or path than the first's. Spin is assumed to be absent. Energies have no zero-point or thermal term, unless they say so.", "cells": "The film is modelled by 5 periodic cells, with no surface, which were chosen from 12 for a low energy and a wide gap. Each was built from chosen groups, with no dangling bond, by Wooten, Winer and Weaire's bond switching on our own rough springs, at a chosen 1.8 g/cm³, so its chemistry is assumed, and a deposited film has more defects. The learned potential PET-MAD-S 1.6 then relaxed each, with or without a brief anneal, and kept whichever of 60 or more local disturbances lowered it, and r²SCAN+rVV10 relaxed it to zero stress. This case tried 5 of them, with their atoms relaxed again in VASP.", "check_against_measurements": "This case has no verdict of its own. r²SCAN+rVV10's medians, with zero-point energy, were compared with measurements by marks that were set beforehand. Plain, melt-quenched amorphous SiO₂ passes, against silica glass. For He, Ne, H₂, O₂, Ar and N₂ the barriers to diffusion are off by 0.11 eV (14%) on average, and the permeabilities, at 200 to 1,000 °C, by a factor of 5. With Kr too, the permeabilities' activation energies are off by 0.16 eV (19%). Ar's barriers are too high, and O₂'s and N₂'s too low. SiO₂ of ordinary density that was built by bond switching is too open: its permeabilities are about 30 times too high, and their activation energies just miss their mark of 25%. A looser set of four barriers to diffusion, whose real films may differ from these cells, is off by 44%, and misses its mark of 35%. He's in amorphous ZrSiO₄ is within 1%, and water's is too low by under 10% in SiO₂ and by about a quarter in porous SiCOH, but H₂'s in hydrogenated carbon is six times too high. Against membranes that probably have pores or defects, with no mark, the activation energies of He and H₂ in SiC:H are six to eight times too high, and in the most methylated SiCOH, He's is about 20% too high and CO₂'s a third of the measured one. So a deposited film may pass a gas far more easily than these cells do.", "known_errors": "These are of the barrier to permeation in r²SCAN+rVV10, with percentages of the values' mean size. A case's cells scatter by 0.42 eV (37%) on average, as a standard deviation, so a median of five is itself rough. In cells of 22 films, nearly all of light elements, eight k-points or single points in a second code (our DFT code) each moved it by under 0.01 eV (under 1%) on average. Relaxing at the final settings moved it by 0.02 eV (1%), mostly through one cell that fell by a fifth. In the learned potential, eight copies of the cell with one molecule lowered it by 0.04 eV (3%) on average, and by up to 0.12 eV, in the 20 that converged. A harder search from another seed gave the same value, to 0.03 eV, in 24 of 28 cells, a lower one in two, a higher one in one, and no path in one. ", "film_alone": {"atoms_in_a_cell": {"Si": 36, "O": 72}, "density_g_per_cm3": 1.95, "median_gap_at_Γ_eV": {"r²SCAN+rVV10": 6.31, "rev-vdW-DF2": 5.48, "PBE0-D3(BJ)": 8.24, "r²SCAN": 6.42}}, "definitions": "A cell's path is the lowest that was found on which the gas can go on without end, in any one direction, through the periodic film. A window is a narrow place between two voids, and a top is a maximum of the energy along a path. The barrier to permeation is the highest top's energy minus the free gas's, and is negative where the whole path lies below that. The barrier to diffusion is that top's energy minus the cell's lowest site's, for a gas that has come to equilibrium among the sites. The gas has to stay whole, with no new covalent bond, though it may bind to a metal's ion, and H₂O, NH₃, HF and H₂ to any cation. Nothing here includes pinholes, cracks, grain boundaries, pores wider than a cell or transport after a reaction, any of which can carry far more in a real film. The potential searched the windows, dropping any hop in which the gas reacts, and it alone shows that a path joins up. DFT converged those of its tops that could be the highest, and their rivals, and then relaxed to both sides of the highest. A ring is a loop of the film's bonds at that top. The gas is followed in straight lines from the top to the minima on both sides, and may cross the smallest ring well before or after the top, which counts only if that ring is still whole. A larger ring is also named if one was found around the gas at the top. A top's lowest vibration is taken for the one along the path, and is left out. The gas's vibrations are harmonic, with the film held. One whose force constant is negative or under 0.05 eV/Å² is listed as soft, and is raised to that wherever it's used. The film's strain energy is that of its atoms as they stand, with the gas taken away, minus the relaxed film's. Two of the film's atoms count as bonded up to 0.33 Å beyond their covalent radii's sum, but not a metal to a metal, Si or Ge, nor two cations that only share an edge. A bond is listed as broken or made only if their distance also changes by more than 0.5 Å.", "cells_with_a_value": 5, "doubts": ["Some of these results are doubtful; see the notes after them."], "median_barrier_to_permeation_eV": {"r²SCAN+rVV10": -0.07, "rev-vdW-DF2": -0.05, "PBE0-D3(BJ)": -0.05, "r²SCAN": -0.02}, "methods_with_dispersion_agree_on_that": {"on_the_sign": true, "spread_eV": 0.02, "as_a_percent_of_r²SCAN+rVV10's": 29}, "median_barrier_to_diffusion_eV": {"r²SCAN+rVV10": 0.06, "rev-vdW-DF2": 0.04, "PBE0-D3(BJ)": 0.02, "r²SCAN": 0.03}, "r²SCAN+rVV10's_medians_with_the_gas's_zero-point_energy_eV": {"permeation": -0.07, "diffusion": 0.06}, "rough_permeability": {"about": "By transition-state theory at each cell's highest top alone: (kT/h) × (q_top/q_gas) × exp(−E/kT) × L²/(3V) ÷ RT. E is the barrier to permeation with no zero-point energy, L the path's repeat and V the cell's volume. q_top is the partition function of the gas's vibrations there, less the lowest, and q_gas the free ideal gas's in a unit volume, both from the bottoms of their wells. Every method takes r²SCAN+rVV10's vibrations. For a dilute gas, the flux through a film is this times the difference in pressure, divided by the thickness. It leaves out other paths and tops, tunnelling, the film's own motion and any change in the film on heating. It's therefore uncertain by a power of ten at best, and by many where the barrier is high, the film is cold or the cells differ. The barrier to diffusion is so low here that the gas would hardly hop, and this may be far too high.", "median_log10_of_mol_per_m_s_Pa": {"25 °C": {"r²SCAN+rVV10": -11.6, "rev-vdW-DF2": -12.0, "PBE0-D3(BJ)": -12.0, "r²SCAN": -12.4}, "200 °C": {"r²SCAN+rVV10": -11.9, "rev-vdW-DF2": -12.2, "PBE0-D3(BJ)": -12.2, "r²SCAN": -12.5}, "400 °C": {"r²SCAN+rVV10": -12.1, "rev-vdW-DF2": -12.2, "PBE0-D3(BJ)": -12.2, "r²SCAN": -12.5}, "900 °C": {"r²SCAN+rVV10": -12.2, "rev-vdW-DF2": -12.3, "PBE0-D3(BJ)": -12.3, "r²SCAN": -12.4}}, "r²SCAN+rVV10's_in_each_cell": {"25 °C": [-11.4, -11.6, -12.3, -15.8, -11.4], "200 °C": [-11.8, -11.9, -12.5, -14.9, -11.7], "400 °C": [-12.0, -12.1, -12.6, -14.5, -11.9], "900 °C": [-12.1, -12.2, -12.7, -14.0, -12.0]}}, "by_cell": {"cell 1": {"search": "The potential tried 75 windows and relaxed 61 hops among 40 sites, in 7,502 force calls. The path repeats after 12.0 Å. DFT was run at 8 of its 8 tops, and at 8 of rival paths. It found a dip beside the highest, and so searched on beyond that.", "highest_top": {"energy_above_the_free_gas_eV": {"r²SCAN+rVV10": -0.08, "rev-vdW-DF2": -0.05, "PBE0-D3(BJ)": -0.06, "r²SCAN": -0.03}, "r²SCAN+rVV10": {"it_is": "the highest of a few structures that were relaxed across the path, as no saddle converged near the proposed one", "zero-point_energy_above_the_free_gas's_eV": 0.01, "gas's_wavenumbers_per_cm": [40, 50], "nearest_contacts_Å": "Ne···O 3.08, Ne···O 3.14, Ne···O 3.15, Ne···Si 3.72, Ne···O 3.76, Ne···Si 3.82", "gas's_Bader_charge": -0.01, "from_its_centre_to_the_untouched_film's_nearest_atom_Å": 3.08, "film's_largest_move_Å": "O 0.02", "film's_strain_energy_eV": 0.0, "film's_bonds_changed": "none", "film's_atoms_within_4_Å_of_that_centre": "O -2.73 0.04 1.43; O 1.00 -0.60 2.92; O 2.78 0.61 1.33; Si 2.37 0.24 2.86; O -2.76 2.54 0.34; Si -2.64 -1.19 2.50; O -2.19 -2.62 1.83; Si -3.37 1.55 1.47"}}, "barrier_to_diffusion_eV": {"r²SCAN+rVV10": 0.06, "rev-vdW-DF2": 0.04, "PBE0-D3(BJ)": 0.02, "r²SCAN": 0.03}, "the_step_across_that_top_in_r²SCAN+rVV10": {"gas's_move_Å": 1.3, "film's_largest_move_Å": 0.0, "smallest_ring_found_that_the_gas_passes_through": "our search found none, but can miss a large one", "top_above_the_minima_on_its_two_sides,_at_the_relaxations'_settings_eV": [0.0, 0.01]}}, "cell 2": {"search": "The potential tried 75 windows and relaxed 73 hops among 32 sites, in 10,588 force calls. The path repeats after 12.5 Å. DFT was run at 9 of its 11 tops, and at 7 of rival paths.", "highest_top": {"energy_above_the_free_gas_eV": {"r²SCAN+rVV10": -0.07, "rev-vdW-DF2": -0.05, "PBE0-D3(BJ)": -0.05, "r²SCAN": -0.02}, "r²SCAN+rVV10": {"it_is": "the highest of a few structures that were relaxed across the path, as no saddle converged near the proposed one", "zero-point_energy_above_the_free_gas's_eV": 0.01, "gas's_wavenumbers_per_cm": [40, 60], "nearest_contacts_Å": "Ne···O 2.95, Ne···O 3.14, Ne···O 3.18, Ne···O 3.67, Ne···Si 3.68, Ne···Si 3.81", "gas's_Bader_charge": -0.01, "from_its_centre_to_the_untouched_film's_nearest_atom_Å": 2.93, "film's_largest_move_Å": "O 0.01", "film's_strain_energy_eV": 0.0, "film's_bonds_changed": "none", "film's_atoms_within_4_Å_of_that_centre": "O -2.14 -0.32 -2.00; O -0.14 -3.13 -0.30; O -1.28 2.21 -1.91; O 0.07 -2.29 -2.87; Si -2.35 1.18 -2.57; Si -0.67 -3.28 -1.82"}}, "barrier_to_diffusion_eV": {"r²SCAN+rVV10": 0.04, "rev-vdW-DF2": 0.03, "PBE0-D3(BJ)": 0.01, "r²SCAN": 0.02}, "the_step_across_that_top_in_r²SCAN+rVV10": {"gas's_move_Å": 3.0, "film's_largest_move_Å": 0.0, "smallest_ring_found_that_the_gas_passes_through": "Si₁₂O₁₂", "top_above_the_minima_on_its_two_sides,_at_the_relaxations'_settings_eV": [0.01, 0.03]}}, "cell 3": {"search": "The potential tried 71 windows and relaxed 24 hops among 28 sites, in 4,460 force calls. The path repeats after 12.1 Å. DFT was run at 5 of its 5 tops, and at 0 of rival paths.", "highest_top": {"energy_above_the_free_gas_eV": {"r²SCAN+rVV10": -0.06, "rev-vdW-DF2": 0.0, "PBE0-D3(BJ)": -0.01, "r²SCAN": 0.01}, "r²SCAN+rVV10": {"it_is": "a converged saddle", "zero-point_energy_above_the_free_gas's_eV": 0.01, "gas's_wavenumbers_per_cm": [40, 140], "nearest_contacts_Å": "Ne···O 2.74, Ne···O 2.80, Ne···O 2.81, Ne···O 3.09, Ne···Si 3.21, Ne···Si 3.40", "gas's_Bader_charge": -0.01, "from_its_centre_to_the_untouched_film's_nearest_atom_Å": 2.68, "film's_largest_move_Å": "O 0.05", "film's_strain_energy_eV": 0.0, "film's_bonds_changed": "none", "film's_atoms_within_4_Å_of_that_centre": "O -1.24 -2.14 1.16; O 1.83 1.52 -1.47; O -0.20 2.77 -0.44; O 1.29 -2.76 0.49; Si -0.27 -3.17 0.37; Si 1.30 2.99 -0.99; O -0.69 -3.35 -1.20; Si 3.39 1.06 -1.39; Si -2.64 -1.97 1.96; O 3.82 0.43 0.04"}}, "barrier_to_diffusion_eV": {"r²SCAN+rVV10": 0.07, "rev-vdW-DF2": 0.1, "PBE0-D3(BJ)": 0.08, "r²SCAN": 0.07}, "the_step_across_that_top_in_r²SCAN+rVV10": {"gas's_move_Å": 3.8, "film's_largest_move_Å": 0.0, "smallest_ring_found_that_the_gas_passes_through": "Si₉O₉", "top_above_the_minima_on_its_two_sides,_at_the_relaxations'_settings_eV": [0.07, 0.07]}}, "cell 4": {"search": "The potential tried 71 windows and relaxed 34 hops among 28 sites, in 10,221 force calls. The path repeats after 12.5 Å. DFT was run at 2 of its 7 tops, and at 0 of rival paths.", "highest_top": {"energy_above_the_free_gas_eV": {"r²SCAN+rVV10": 0.12, "rev-vdW-DF2": 0.25, "PBE0-D3(BJ)": 0.23, "r²SCAN": 0.22}, "r²SCAN+rVV10": {"it_is": "a converged saddle", "zero-point_energy_above_the_free_gas's_eV": 0.02, "gas's_wavenumbers_per_cm": [90, 230], "nearest_contacts_Å": "Ne···O 2.51, Ne···O 2.59, Ne···O 2.60, Ne···Si 2.89, Ne···Si 2.96, Ne···O 3.04", "gas's_Bader_charge": -0.02, "from_its_centre_to_the_untouched_film's_nearest_atom_Å": 2.29, "film's_largest_move_Å": "O 0.22", "film's_strain_energy_eV": 0.08, "film's_bonds_changed": "none", "film's_atoms_within_4_Å_of_that_centre": "O 0.36 2.46 0.38; O -1.26 -2.12 0.81; O 0.47 -2.12 -1.44; Si 1.63 2.31 -0.62; Si -0.72 -2.81 -0.55; O 0.76 1.27 2.66; O 1.41 1.71 -2.11; O 2.74 1.43 0.19; O -0.94 -0.81 3.00; Si 0.66 2.74 1.96; Si -1.73 -2.06 2.37; Si -0.21 0.46 3.67; O -1.95 -2.97 -1.56; Si 0.99 -2.37 -2.95"}}, "barrier_to_diffusion_eV": {"r²SCAN+rVV10": 0.27, "rev-vdW-DF2": 0.32, "PBE0-D3(BJ)": 0.29, "r²SCAN": 0.27}, "the_step_across_that_top_in_r²SCAN+rVV10": {"gas's_move_Å": 4.1, "film's_largest_move_Å": 0.1, "smallest_ring_found_that_the_gas_passes_through": "Si₈O₈", "top_above_the_minima_on_its_two_sides,_at_the_relaxations'_settings_eV": [0.23, 0.25]}}, "cell 5": {"search": "The potential tried 75 windows and relaxed 40 hops among 30 sites, in 6,224 force calls. The path repeats after 12.3 Å. DFT was run at 9 of its 9 tops, and at 7 of rival paths.", "highest_top": {"energy_above_the_free_gas_eV": {"r²SCAN+rVV10": -0.08, "rev-vdW-DF2": -0.05, "PBE0-D3(BJ)": -0.05, "r²SCAN": -0.03}, "r²SCAN+rVV10": {"it_is": "the highest of a few structures that were relaxed across the path, as no saddle converged near the proposed one", "zero-point_energy_above_the_free_gas's_eV": 0.0, "gas's_wavenumbers_per_cm": [30, 50], "nearest_contacts_Å": "Ne···O 2.96, Ne···O 3.19, Ne···O 3.31, Ne···O 3.52, Ne···Si 3.79, Ne···Si 3.87", "gas's_Bader_charge": -0.01, "from_its_centre_to_the_untouched_film's_nearest_atom_Å": 2.95, "film's_largest_move_Å": "O 0.01", "film's_strain_energy_eV": 0.0, "film's_bonds_changed": "none", "film's_atoms_within_4_Å_of_that_centre": "O 1.47 -2.50 -0.60; O 1.65 0.25 2.72; O 2.95 1.32 0.70; O 3.29 -0.60 -1.08; Si 2.67 1.43 2.29; Si 3.01 -2.19 -1.05"}}, "barrier_to_diffusion_eV": {"r²SCAN+rVV10": 0.05, "rev-vdW-DF2": 0.03, "PBE0-D3(BJ)": 0.02, "r²SCAN": 0.02}, "the_step_across_that_top_in_r²SCAN+rVV10": {"gas's_move_Å": 2.0, "film's_largest_move_Å": 0.0, "smallest_ring_found_that_the_gas_passes_through": "our search found none, but can miss a large one", "top_above_the_minima_on_its_two_sides,_at_the_relaxations'_settings_eV": [0.02, 0.0]}}}, "notes_on_the_results": {"doubts": ["In r²SCAN+rVV10 the gas stops in a dip beside cell 1's highest top, and the top beyond that dip wasn't found, so the value is only a lower bound for that path.", "The search in cell 1 stopped at its limit, so a lower path is more likely to have been missed there.", "The search in cell 2 stopped at its limit, so a lower path is more likely to have been missed there."]}, "run_times": ["r²SCAN+rVV10 relaxation and vibrations of the free gas, in VASP (1 atoms): 50 s on 16 vCPUs (AMD EPYC).", "single points in r²SCAN+rVV10, then rev-vdW-DF2, then r²SCAN, then PBE0-D3(BJ), in VASP, 16 runs (1 to 109 atoms): 209 to 2,190 s each on 16 vCPUs (AMD EPYC, Intel Xeon).", "r²SCAN+rVV10 relaxation of the film alone, in VASP, 5 runs (108 atoms): 182 to 556 s each on 16 vCPUs (AMD EPYC, Intel Xeon).", "the search for sites and paths with the learned potential PET-MAD-S 1.6, 5 runs (109 atoms): 464 to 1,844 s each on 16 vCPUs (AMD EPYC, Intel Xeon).", "r²SCAN+rVV10 relaxation of the gas at a site, in VASP, 20 runs (109 atoms): 159 to 924 s each on 16 vCPUs (AMD EPYC, Intel Xeon).", "r²SCAN+rVV10 search for the saddle at a top, in VASP, 56 runs (109 atoms): 376 to 2,707 s each on 16 vCPUs (AMD EPYC, Intel Xeon).", "r²SCAN+rVV10 relaxations from both sides of the highest top, in VASP, 5 runs (109 atoms): 490 to 1,193 s each on 16 vCPUs (AMD EPYC, Intel Xeon).", "single points in r²SCAN+rVV10, in VASP, 10 runs (108 atoms): 189 to 402 s each on 16 vCPUs (AMD EPYC, Intel Xeon).", "r²SCAN+rVV10 vibrations of the gas in the held film, in VASP, 10 runs (109 atoms): 405 to 705 s each on 16 vCPUs (AMD EPYC, Intel Xeon)."]}